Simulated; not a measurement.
{"material": "amorphous Ge₃₇As₂₆Ga₆S₃₁", "nominal_atomic_percent": {"As": 26.0, "Ga": 6.0, "Ge": 37.0, "S": 31.0}, "how_its_cells_were_made": "A learned potential (a NEP) cooled 6 melts of about 100 atoms (starting temperature 1200 K) at 0.7 K/ps, under 0.3 GPa, and another, PET-MAD, annealed them. VASP, in r²SCAN+rVV10 without spin, then relaxed each glass's atoms and volume at 0 K. The melts were cooled under a load, which was chosen to bring six trial glasses near their measured densities. So fast a quench leaves more disorder than a real glass has, and the composition may really crystallise or unmix.", "cell": "Number 6 of 6. One cell's values scatter about the glass's.", "atoms_in_the_cell": {"As": 26, "Ga": 6, "Ge": 37, "S": 31}, "structure": {"method": "A learned potential's quench, last relaxed in r²SCAN+rVV10 by our DFT code.", "cubic_cell_side_angstrom": 13.335, "positions_angstrom": {"As": [[7.57, 6.72, 5.15], [13.19, 1.84, 5.3], [2.65, 12.75, 5.22], [11.48, 10.1, 8.2], [9.23, 7.5, 9.83], [4.89, 12.49, 6.31], [7.52, 9.03, 1.85], [3.75, 7.38, 0.67], [3.28, 0.12, 12.43], [8.98, 3.78, 5.31], [13.26, 11.84, 7.83], [11.53, 4.82, 10.73], [6.42, 3.81, 2.52], [4.26, 2.3, 12.91], [3.05, 5.17, 1.62], [5.11, 9.76, 9.36], [1.21, 4.69, 0.05], [10.29, 6.63, 11.91], [8.75, 3.14, 2.93], [1.68, 10.75, 6.43], [7.41, 9.08, 6.04], [0.93, 0.86, 12.07], [1.11, 2.66, 10.21], [5.21, 1.66, 8.79], [5.54, 3.61, 7.34], [5.72, 5.95, 3.77]], "Ga": [[9.12, 13.12, 11.8], [11.91, 7.64, 2.3], [1.9, 8.88, 1.16], [0.09, 5.63, 6.46], [2.44, 6.65, 8.2], [6.64, 12.15, 13.22]], "Ge": [[3.67, 5.57, 5.13], [3.83, 3.1, 5.63], [0.25, 12.09, 0.22], [7.1, 8.42, 12.76], [7.23, 2.2, 6.09], [7.83, 0.97, 8.29], [11.35, 6.49, 8.97], [8.56, 5.18, 12.92], [2.72, 1.45, 8.82], [9.98, 11.59, 3.96], [5.63, 2.83, 10.95], [3.6, 11.27, 7.98], [5.7, 10.54, 4.99], [5.6, 2.14, 4.2], [1.78, 6.09, 3.53], [10.8, 2.31, 6.26], [12.99, 8.35, 8.98], [9.57, 3.7, 9.71], [2.74, 3.72, 11.65], [8.73, 9.69, 11.15], [9.48, 5.22, 1.86], [12.33, 10.07, 12.74], [2.05, 1.54, 6.42], [5.38, 0.08, 2.79], [0.85, 2.29, 0.79], [11.01, 10.56, 10.61], [12.41, 12.93, 5.78], [8.77, 7.25, 3.07], [7.18, 11.08, 9.69], [4.73, 9.14, 12.04], [11.98, 13.13, 1.91], [8.09, 3.16, 11.58], [3.23, 12.97, 1.52], [5.34, 8.06, 2.43], [1.57, 9.19, 10.53], [7.09, 6.21, 9.56], [6.13, 7.94, 7.84]], "S": [[11.01, 12.79, 10.68], [4.91, 10.84, 0.33], [9.29, 1.76, 12.81], [12.49, 11.74, 3.84], [6.61, 6.23, 12.88], [7.99, 12.0, 7.82], [12.19, 2.05, 1.81], [2.21, 1.51, 2.43], [11.26, 5.53, 6.98], [0.09, 4.91, 4.29], [2.7, 12.61, 9.53], [0.54, 8.39, 12.62], [6.62, 0.73, 1.05], [6.82, 11.82, 3.52], [8.74, 11.28, 13.11], [4.12, 7.24, 6.73], [1.7, 4.6, 7.68], [0.77, 8.12, 3.07], [11.65, 5.57, 1.39], [1.71, 11.14, 1.84], [10.58, 8.04, 4.09], [10.2, 0.05, 5.87], [4.14, 9.36, 3.84], [4.49, 4.78, 10.64], [0.78, 7.82, 7.03], [9.79, 13.1, 2.27], [11.09, 9.41, 1.14], [2.78, 7.25, 10.29], [6.81, 12.95, 10.99], [10.29, 1.88, 8.49], [8.28, 4.71, 8.21]]}}, "density": {"method": "The volume that VASP's r²SCAN+rVV10 gave after the learned potential's quench.", "known_error": "It was about 4% under the measured density in 32 chalcogenide glasses and films.", "g_per_cm3": 4.24}, "thermal_conductivity": {"method": "Calculated by the harmonic theory of Allen and Feldman, in r²SCAN+rVV10 without spin, by our plane-wave PAW DFT code. That relaxed the cell's atoms again at its volume, to 0.003 eV/Å, and found its force constants by perturbation theory, at 420 eV and Γ. They were interpolated to 4×4×4 wavevectors. The long-ranged forces of the Born charges are left out in this cell, where the filled and empty levels at that k-point, which may be a defect's, lie within 0.5 eV, and the levels there are smeared by 0.05 eV. A mode's diffusivity sums its couplings to the others by the heat flux, and we gave that sum's delta function a Gaussian's standard deviation of 0.57 meV, which is four spacings of the lower half of the modes. The modes have Bose–Einstein statistics, and the structure is frozen at every temperature. Anharmonicity, the long free paths of sound waves, any electrons' heat and a film's interfaces are left out.", "known_error": "It usually reads low, and it failed its check on changes. For about 35 chalcogenide glasses and films at room temperature, it gave a median of about 0.75 of the measured value, and 0.6 to 1.15 for eight in ten. Most bulk selenides read about 0.7, as did Ge₂Sb₂Te₅, the best-measured film, while one laboratory's films and two Te-rich glasses mostly read high. It followed the changes among bulk Ge–Ga–Se glasses, but among like tellurides it did worse than assuming none. Other temperatures are unchecked, and many such glasses soften or crystallise below 600 K.", "at_300_k_w_per_m_k": 0.249, "along_x_y_and_z_at_300_k_w_per_m_k": [0.241, 0.24, 0.266], "by_temperature_w_per_m_k": {"100 K": 0.211, "150 K": 0.232, "200 K": 0.241, "250 K": 0.246, "300 K": 0.249, "400 K": 0.252, "500 K": 0.253, "600 K": 0.254}}, "run_times": ["r²SCAN+rVV10 relaxation, perturbation theory and Allen–Feldman sums in our DFT code (100 atoms): 942 s on 16 vCPUs (AMD EPYC)."]}